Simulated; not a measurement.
{"formula": "YMgB", "space_group": "Cmcm", "property": "Bader charges", "method": {"name": "r²SCAN, with Bader's analysis of the density", "program": "our DFT code", "known_error": "In our tests on over 100 crystals, our DFT code's and VASP's mean charges of an element differed by 0.01 e in the median, and by about 0.3 e at most, in perchlorates, where our DFT code's match a calculation with all the electrons."}, "notes": ["A Bader charge is not an oxidation state: in a salt it's usually smaller, and in an alloy it also counts how the atoms share the space.", "Our own script averages the atoms' charges, and gives any maximum of the density on a bond between two like atoms of a non-metal or metalloid to those atoms.", "Electrons between the atoms, as in an electride, count as an atom's unless the density has a maximum there."], "values": {"mean_charges_e": {"Y": 1.42, "Mg": -0.28, "B": -1.13}, "mean_basin_volumes_Å3": {"Y": 17.6, "Mg": 26.0, "B": 14.4}}, "structure": {"cell": {"a": 3.581, "b": 20.126, "c": 3.222}, "sites": [["Y", "4c", 0, 0.0801, 0.25], ["Mg", "4c", 0, 0.2968, 0.25], ["B", "4c", 0, 0.4849, 0.25]], "relaxed_in": "r²SCAN", "starting_structure": "a calculated one from the Alexandria database"}, "ground_state": {"method": "r²SCAN", "program": "our DFT code", "energy_above_hull_meV_per_atom": 34, "magnetic_order": "none"}, "run_times": {"this_property": ["Our DFT code, r²SCAN single point with Bader charges (6 atoms, 768 k-points): 13 s on 4 vCPUs (AMD EPYC)."]}}